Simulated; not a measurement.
{"formula": "KCeSiS4", "space_group": "P2_1", "property": "spontaneous polarisation and its reversal", "method": {"name": "r²SCAN+rVV10, with a search for a non-polar structure from which the Berry phase could be followed, at 0 K", "program": "The DFT code, with our own scripts for that search", "known_error": "The error of these figures isn't known, since our tests against measurement counted no such run."}, "notes": ["The search went on to far references, which take a large shear, or a shift of over 1.2 Å for some atom or 0.56 Å as a root mean square.", "Of six far references that were found, DFT was given only the two that a learned potential, PET-OMat, chose after relaxing each itself. No value here is the potential's.", "References were sought only in the crystal's primitive cell. An antipolar order that needs a larger cell wasn't tried, and could lie far lower, even below the crystal.", "The remaining notes are on the crystal's structure and ground state.", "r²SCAN leaves the 4f electron of trivalent Ce at the Fermi level, which can make an insulator a metal. A partly filled 4f shell has several states in r²SCAN, and a calculation can end in one that is up to 0.1 eV per atom above the lowest.", "r²SCAN+rVV10 can choose the wrong magnetic order, or give one to a crystal that really has none."], "caution": "The crystal's structure or ground state is in some doubt; see the notes after the results.", "structure": {"cell": {"a": 6.536, "b": 6.608, "c": 8.562, "beta": 107.62}, "sites": [["K", "2a", 0.2253, 0, 0.4328], ["Ce", "2a", 0.2663, 0.0172, 0.9456], ["Si", "2a", 0.2876, 0.4887, 0.1874], ["S", "2a", 0.0935, 0.4893, 0.3429], ["S", "2a", 0.1003, 0.4556, 0.9366], ["S", "2a", 0.4829, 0.7516, 0.2205], ["S", "2a", 0.4852, 0.7495, 0.7659]], "relaxed_in": "r²SCAN+rVV10", "starting_structure": "a calculated one from the Materials Project"}, "values": {"spontaneous_polarisation_μC_per_cm2": null, "switching_barrier_upper_bound_meV_per_atom": null, "polar_well_depth_upper_bound_meV_per_atom": null, "ideal_switching_field_upper_bound_MV_per_cm": null}, "ground_state": {"method": "r²SCAN+rVV10", "program": "dft", "energy_above_hull_meV_per_atom": 0, "magnetic_order": "ferromagnetic", "kind_of_order_is_decided_in_this_method": false}, "notes_on_the_results": {"notes": ["No polarisation or barrier is given. The reference is a non-polar structure halfway to the reversed crystal, but a point on the way to it couldn't be calculated. Each atom is taken straight to a nearby place of its kind in the reversed copy, so routes on which a group turns far, and most on which layers slide, aren't tried.", "Relaxed with its symmetry held, the reference has space group P2_1/m, and came out 2.5 meV per atom above the crystal.", "With its own axes and origin, it has a = 6.529 Å, b = 6.539 Å, c = 8.582 Å and beta = 107.54°, with K at 2e (0.2251, 0.25, 0.4337), Ce at 2e (0.2652, 0.25, 0.947), Si at 2e (0.7114, 0.25, 0.8116), S at 2e (0.8949, 0.25, 0.064), S at 2e (0.9076, 0.25, 0.6577) and S at 4f (0.4992, 0.5029, 0.7712).", "This reference did relax, but we give no depth for the polar well where a calculation on its route failed or is in doubt.", "A far one, in space group P2_12_12, lies 111 meV per atom above the crystal. It gives no polarisation, since a point on the way to it couldn't be calculated.", "A far one, in space group P4/mbm, lies 426 meV per atom above the crystal. It gives no polarisation, since it came out with no gap, or one under 0.15 eV, which in a magnet may be a failing of the calculation.", "The remaining notes are on the crystal's structure and ground state.", "The magnetic order is undecided, since the lowest states are too close to rank with confidence.", "The gap depends on the order: in r²SCAN+rVV10 and on the same k-points, another state, with opposed spins and no net moment, has a gap that is 0.06 eV wider.", "Beside the open 4f shell of trivalent Ce, the gap in r²SCAN+rVV10 usually opens at the 4f levels, and one of this size was typically a third of HSE06's in our tests."]}, "run_times": {"this_property": ["r²SCAN+rVV10 relaxation, 8 runs (14 atoms, spin-polarised): from 88 s (256 k-points, 2 steps) to 8.8 min (72 k-points, 16 steps) on 16 vCPUs, summing to 32 min.", "r²SCAN+rVV10 single point, 2 runs (14 atoms, spin-polarised): 36 s (120 k-points) and 2.7 min (96 k-points) on 16 vCPUs.", "r²SCAN+rVV10 single point with band energies, 4 runs (14 atoms, spin-polarised): from 65 s (120 k-points, bands at 129 k-points) to 4.4 min (96 k-points, bands at 55 k-points) on 16 vCPUs, summing to 8.6 min.", "r²SCAN+rVV10 single point with Berry-phase polarisation, 8 runs (14 atoms, 100 k-points, spin-polarised): 40 s to 5.4 min each on 16 vCPUs, summing to 29 min.", "r²SCAN+rVV10 single point with Berry-phase polarisation, with its SCF unconverged, 5 runs (14 atoms, 100 k-points, spin-polarised): 2.6 to 5.1 min each on 16 vCPUs, summing to 20 min.", "The learned potential PET-OMat, screening of polarisation-switching paths (14 atoms, 6 paths): 35 s on 4 vCPUs (Intel Xeon).", "Together these used 25 vCPU-hours."]}}